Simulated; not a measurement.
{"formula": "WTe3O12", "space_group": "P-1", "property": "effective masses", "method": {"name": "r²SCAN without spin–orbit coupling or phonons, as the bare bands' conductivity masses, averaged over each edge's carriers at 300 K", "program": "The DFT code and BoltzTraP2 26.3.1", "known_error": "We have no test on bands as narrow as its holes', whose masses depend strongly on the functional, and whose real carriers often hop as small polarons, while in our tests the electrons' masses of 12 semiconductors were 8% off HSE06's."}, "notes": ["A carrier's mass is the harmonic mean over directions.", "The distance to the next band is the least at one k-point, among the states within 0.1 eV of the edge.", "The calculated cell is nearly 2 copies of a smaller one. That folds the bands, so the next band can be the same one, brought from another wavevector.", "The remaining notes are on the crystal's structure and ground state.", "The gap in r²SCAN is typically 20 to 30% too narrow, by our tests."], "structure": {"cell": {"a": 4.995, "b": 5.232, "c": 7.232, "alpha": 86.32, "beta": 89.95, "gamma": 89.98}, "sites": [["W", "1a", 0, 0, 0], ["Te", "1b", 0, 0, 0.5], ["Te", "1e", 0.5, 0.5, 0], ["Te", "1h", 0.5, 0.5, 0.5], ["O", "2i", 0.1151, 1.0016, 0.7497], ["O", "2i", 0.1857, 0.3141, 0.4337], ["O", "2i", 0.1926, 0.6922, 0.0577], ["O", "2i", 0.3081, 0.1913, 0.0557], ["O", "2i", 0.3147, 0.8138, 0.434], ["O", "2i", 0.3696, 0.5009, 0.7496]], "relaxed_in": "r²SCAN", "starting_structure": "a calculated one from the Materials Project"}, "values": {"electron_mass_mₑ": 0.78, "electron_masses_by_direction_mₑ": {"at 20° from [011]": 0.61, "at 13° from [1−11]": 0.79, "at 21° from [11−1]": 1.1}, "electron_density_of_states_mass_mₑ": 0.9, "effective_density_of_conduction_states_at_300_K_per_cm3": 2.2e+19, "distance_to_the_next_conduction_band_eV": 0.72, "hole_mass_mₑ": 4.1, "hole_masses_by_direction_mₑ": {"at 20° from [011]": 2.8, "at 9° from [1−11]": 5.0, "at 21° from the normal to the bc plane": 5.7}, "hole_density_of_states_mass_mₑ": 9.3, "effective_density_of_valence_states_at_300_K_per_cm3": 7.1e+20, "distance_to_the_next_valence_band_eV": 0.0}, "ground_state": {"method": "r²SCAN", "program": "dft", "energy_above_hull_meV_per_atom": 12, "magnetic_order": "none"}, "run_times": {"this_property": ["r²SCAN single point with band energies, 5 runs (16 atoms, 60 k-points): from 9 s (bands at 284 k-points) to 15 s (bands at 320 k-points) on 16 vCPUs (AMD EPYC), summing to 57 s.", "r²SCAN single point with band energies (16 atoms, 60 k-points, bands at 1 k-point): 11 s on 4 vCPUs (AMD EPYC).", "BoltzTraP2, band interpolation and Boltzmann transport (16 atoms, 7 bands, 663 irreducible k-points): 13 s on 4 vCPUs (AMD EPYC).", "Together these used 17 vCPU-minutes."]}}